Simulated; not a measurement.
{"formula": "Sr3B6O11F2", "space_group": "P2_1", "property": "point defect", "of": {"defect": "La on Sr's site", "site": ["Sr", "2a", 0.4536, 0.1555, 0.9474]}, "method": {"name": "r²SCAN supercell at one k-point, searched from several starting structures in PBEsol, corrected for its size, and set against HSE06's band edges", "program": "VASP 6.6.1, with our DFT code for the band edges and the permittivity, and pydefect 0.10.1 for the correction"}, "notes": ["Where La has a partly filled d or f shell, its levels are less sure, since r²SCAN misplaces such a shell.", "The remaining notes are on the crystal's structure and ground state.", "The gap in r²SCAN is typically 20 to 30% too narrow, by our tests."], "structure": {"cell": {"a": 6.386, "b": 8.251, "c": 9.391, "beta": 101.55}, "sites": [["Sr", "2a", 0.0192, 0, 0.2369], ["Sr", "2a", 0.4354, 0.6391, 0.4683], ["Sr", "2a", 0.4536, 0.1555, 0.9474], ["B", "2a", 0.0094, 0.3154, 0.4439], ["B", "2a", 0.0698, 0.6382, 0.1436], ["B", "2a", 0.1044, 0.8607, 0.9369], ["B", "2a", 0.1078, 0.0988, 0.6272], ["B", "2a", 0.27, 0.3782, 0.2101], ["B", "2a", 0.3289, 0.8543, 0.7334], ["O", "2a", 0.0135, 0.1935, 0.7277], ["O", "2a", 0.0518, 0.4772, 0.4487], ["O", "2a", 0.0779, 0.0367, 0.9571], ["O", "2a", 0.0881, 0.292, 0.1628], ["O", "2a", 0.136, 0.7843, 0.079], ["O", "2a", 0.1622, 0.2111, 0.5148], ["O", "2a", 0.1809, 0.7518, 0.6281], ["O", "2a", 0.2726, 0.5435, 0.2003], ["O", "2a", 0.2959, 0.8265, 0.8785], ["O", "2a", 0.3075, 0.0237, 0.692], ["O", "2a", 0.4518, 0.295, 0.2727], ["F", "2a", 0.3357, 0.4404, 0.9021], ["F", "2a", 0.3722, 0.9209, 0.3884]], "relaxed_in": "r²SCAN", "starting_structure": "a measured one from the Crystallography Open Database"}, "values": {"host_band_gap_eV": 7.24, "stable_charges": [1, 0, -1], "transition_levels": [{"charges": "+1/0", "above_valence_band_eV": 5.71, "below_conduction_band_eV": 1.53}, {"charges": "0/-1", "above_valence_band_eV": 5.92, "below_conduction_band_eV": 1.32}], "formation_energy_with_fermi_level_at_valence_band_top_eV": {"+1": -3.85, "0": 1.86, "-1": 7.78, "-2": 15.09, "-3": 22.69}, "formation_energy_with_fermi_level_in_mid_gap_eV": -0.23, "growth_for_these_energies": {"favours_the_defect": "most", "chemical_potentials_from_elements_at_0_K_eV": {"La": -3.57, "Sr": -2.93}, "in_equilibrium_with": ["solid SrF₂ from the Materials Project", "solid SrB₄O₇ from the Materials Project", "solid B₆O from the Materials Project", "solid LaBO₃ from the Materials Project"]}, "unpaired_electrons": {"+1": 0, "0": 1, "-1": 0}, "capture_of_a_carrier": {"charge_before": 0, "captures": "hole", "zero_phonon_line_eV": 5.71, "relaxation_energy_eV": 2.3, "mean_phonon_energy_meV": 91, "huang_rhys_factor": 25.4, "classical_barrier_to_nonradiative_capture_eV": 1.26, "emission_peak_if_radiative_eV": 3.41, "emission_width_at_300_K_eV": 1.11}}, "ground_state": {"method": "r²SCAN", "program": "our DFT code", "energy_above_hull_meV_per_atom": 0, "magnetic_order": "none"}, "notes_on_the_results": {"notes": ["Charges from +1 to −3 were calculated, in a supercell of 88 atoms whose images lie 10.2 Å apart. There, at one mean-value k-point, away from Γ, VASP relaxed 23 defect structures with PBEsol, and then, with r²SCAN, the best at each charge that the defect held. A relaxation stops, often at its first step in the second functional, once it is predicted to gain under 4 meV more in the first or 8 meV in the second, and that gain is counted. One that runs out of steps may have up to 50 meV left. The size correction (after Kumagai and Oba) uses a static permittivity of 7.3 to 8.6 by axis. Of three sites it is on the one that is lowest at a charge of +1, by 0.02 and 0.10 eV in PBEsol. Its other charges were started only there, and on another site its levels may differ.", "Aligned by the mean electrostatic potential, HSE06's valence-band top lies 0.88 eV below r²SCAN's, and its conduction-band bottom 0.27 eV above r²SCAN's, whose gap is 6.10 eV with the supercell's settings. Unless it is said below, a deep level stays put while those edges move, so its depth changes by that edge's shift.", "At a charge of +1, it has 2 F at 2.38 Å and 6 O at 2.47 to 2.86 Å, where Sr had 2 F at 2.48 Å and 6 O at 2.49 to 2.92 Å. At a charge of 0, with one unpaired electron and 69% of the atoms' spin on one B and one La, it has 2 F at 2.41 to 2.47 Å and 7 O at 2.43 to 3.02 Å, where Sr had 2 F at 2.48 Å and 7 O at 2.49 to 3.15 Å. At a charge of −1, it has 5 O at 2.41 to 2.91 Å, 2 F at 2.42 to 2.55 Å and 1 B at 2.79 Å, where Sr had 2 F at 2.48 Å and 6 O at 2.49 to 2.92 Å (of which 1 O is now 3.12 Å away), and one F atom has moved 0.8 Å off its site.", "At a charge of −3 it or the atoms near it can rearrange, but the best such structure that was found misses being stable by 0.42 eV where it comes nearest: it has 6 O at 2.43 to 3.06 Å, 2 F at 2.58 Å and 1 B at 2.85 Å, where Sr had 2 F at 2.48 Å and 6 O at 2.49 to 2.92 Å, and 3 F atoms have moved 0.6 to 0.8 Å off their sites.", "At a charge of 0 the defect can capture a hole from the valence-band top, which frees 5.71 eV. The atoms then move, by 3.6 amu^½ Å in mass-weighted distance, and give 2.30 eV to phonons, so the emission peaks at 3.41 eV. Of that relaxation, 0.44 eV is the correction for the cell's size, mostly for the ions' polarisation beyond it. The motion and its forces are only those within the cell. By the forces that set off that motion, the phonons' mean energy is 91 meV, and so the Huang–Rhys factor is 25. That makes the band 1.07 eV wide at half its height in the cold, and 1.11 eV at 300 K. The two states' parabolas cross 1.3 eV up, which is the classical barrier to capture without light. Any error in HSE06's gap passes into these energies. Stiff modes rule the phonons' mean energy, so the Huang–Rhys factor is a lower bound. The hole is taken from its band's edge, though by this method it first traps itself in this crystal, by 1.10 eV, which would lower the zero-phonon line by as much. In our tests in GaN, this method's emission peaks were 0.15 to 0.9 eV too low.", "F₂ and O₂ are taken as no richer than at 1000 K and 1 bar, and all else is at 0 K. With the Fermi level less than 3.85 eV above the valence-band top its energy is below zero, so it would form until it had pushed the Fermi level back.", "By this method, the last electron at a charge of −1 is bound hardly more deeply, if at all, than one that traps itself in the perfect crystal, which gains perhaps 1.57 eV with its self-interaction avoided. So it may belong or pass to the host, and that charge may not be stable. The charge 0 is stable by only 0.11 eV, which is within this method's error, so it may not be stable at all. Only the nearest neighbours are listed, so longer bonds may be left out. HSE06 often makes so wide a gap too narrow, by a few tenths of an eV or, in the widest, by over 2 eV, so levels may lie further from one edge or both than is given, and one just inside the true gap may be missed. The edges' error also passes into the formation energies of charged states, and of those with a shallow or localised carrier."], "on_the_method": {"known_error": "Twenty donors' levels were 0.15 eV from measured ones on average, but the seven deeper than 0.1 eV were 0.4 off and the worst 1.4; formation energies were 0.5 eV off for Schottky and Frenkel pairs, nearly all in halides, and a like calculation of neutral oxygen vacancies was 0.8 eV off."}}, "run_times": {"this_property": ["Our DFT code, r²SCAN single point (44 atoms, 24 k-points): 37 s on 4 vCPUs (Intel Xeon 6975P-C).", "Our DFT code, HSE06 single point (44 atoms, 12 k-points): 64 s on 16 vCPUs (AMD EPYC).", "Our DFT code, r²SCAN single point with band energies (44 atoms, 36 k-points, bands at 4 k-points): 10 s on 16 vCPUs (AMD EPYC).", "Our DFT code, r²SCAN DFPT Γ-point phonons, permittivity and Born charges with their ground state (44 atoms, 24 k-points, further k-points of its own for the field's response): 3.6 min on 16 vCPUs (AMD EPYC).", "pydefect, finite-size charge corrections, 26 runs: 2 to 3 s each on 4 vCPUs, summing to 56 s.", "Its runs, timed or not, include those on the perfect crystal, and any on an element, but not those behind its hull of competing phases."]}}